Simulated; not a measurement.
{"formula": "BeSiSb2", "space_group": "I-42d", "property": "infrared spectrum", "method": {"name": "r²SCAN+rVV10, from the harmonic vibrations at Γ and the Born charges, with the response to a field in r²SCAN", "program": "dft", "known_error": "In our tests of r²SCAN on 200 measured infrared and Raman lines of 41 crystals, half of the frequencies were within 1.6% and nine in ten within 7%, soft ones worst, but no intensity was compared with a measurement."}, "notes": ["By symmetry, the optical modes are A1 + 3B1, seen in Raman spectra alone; 3B2 + 6E, seen in both Raman and infrared spectra; and 2A2, seen in neither.", "Only a few kinds of bond are examined in naming a mode's motion, so it may also stretch others.", "The lines are at their harmonic, transverse frequencies. Stability away from Γ wasn't calculated. Intensities are areas, averaged over directions and for a mole of the formula as it's written. A relative one has the largest as 100, and is null where symmetry forbids the line. Brackets give the direction of the field that is absorbed. Only the main shares of the kinetic energy are given.", "The values leave out spin–orbit coupling.", "The remaining notes are on the crystal's structure and ground state.", "Without spin–orbit coupling, a narrow gap in r²SCAN+rVV10 of a compound of Sb, Te, Hg or Tl can be too wide as well as too narrow.", "With spin–orbit coupling a gap in r²SCAN+rVV10 is usually too narrow, so it needn't be nearer the real one than the gap without."], "caution": "Some of these results are doubtful; see the notes after them.", "values": {"infrared_active_lines": 9, "strongest_line_cm-1": 500, "its_intensity_km_per_mol": 50.8, "total_intensity_km_per_mol": 190, "highest_polar_longitudinal_frequency_cm-1": 503, "lines": [{"frequency_cm-1": 83, "symmetry": "E (⊥ c)", "relative_intensity": 0, "raman_active": true, "kinetic_energy": "Sb 89%"}, {"frequency_cm-1": 109, "symmetry": "E (⊥ c)", "relative_intensity": 9, "raman_active": true, "kinetic_energy": "Sb 94%"}, {"frequency_cm-1": 120, "symmetry": "B1", "relative_intensity": null, "raman_active": true, "kinetic_energy": "Sb 90%"}, {"frequency_cm-1": 121, "symmetry": "B2 (∥ c)", "relative_intensity": 12, "raman_active": true, "kinetic_energy": "Sb 90%"}, {"frequency_cm-1": 148, "symmetry": "A2", "relative_intensity": null, "raman_active": false, "kinetic_energy": "Sb 100%"}, {"frequency_cm-1": 148, "symmetry": "A1", "relative_intensity": null, "raman_active": true, "kinetic_energy": "Sb 100%"}, {"frequency_cm-1": 170, "symmetry": "A2", "relative_intensity": null, "raman_active": false, "kinetic_energy": "Sb 100%"}, {"frequency_cm-1": 331, "symmetry": "B2 (∥ c)", "relative_intensity": 30, "raman_active": true, "kinetic_energy": "Si 82%, Sb 16%", "motion": "stretches Si–Sb"}, {"frequency_cm-1": 342, "symmetry": "E (⊥ c)", "relative_intensity": 0, "raman_active": true, "kinetic_energy": "Si 89%", "motion": "stretches Si–Sb"}, {"frequency_cm-1": 344, "symmetry": "B1", "relative_intensity": null, "raman_active": true, "kinetic_energy": "Si 88%", "motion": "stretches Si–Sb"}, {"frequency_cm-1": 355, "symmetry": "E (⊥ c)", "relative_intensity": 67, "raman_active": true, "kinetic_energy": "Si 87%", "motion": "stretches Si–Sb"}, {"frequency_cm-1": 458, "symmetry": "E (⊥ c)", "relative_intensity": 68, "raman_active": true, "kinetic_energy": "Be 96%", "motion": "stretches Be–Sb"}, {"frequency_cm-1": 486, "symmetry": "E (⊥ c)", "relative_intensity": 89, "raman_active": true, "kinetic_energy": "Be 94%", "motion": "stretches Be–Sb"}, {"frequency_cm-1": 500, "symmetry": "B2 (∥ c)", "relative_intensity": 100, "raman_active": true, "kinetic_energy": "Be 92%", "motion": "stretches Be–Sb"}, {"frequency_cm-1": 508, "symmetry": "B1", "relative_intensity": null, "raman_active": true, "kinetic_energy": "Be 95%", "motion": "stretches Be–Sb"}]}, "structure": {"cell": {"a": 5.795, "c": 11.588}, "sites": [["Be", "4a", 0, 0, 0], ["Si", "4b", 0, 0, 0.5], ["Sb", "8d", 0.2283, 0.25, 0.125]], "relaxed_in": "r²SCAN+rVV10", "starting_structure": "a calculated one from the Alexandria database"}, "ground_state": {"method": "r²SCAN+rVV10", "program": "dft", "energy_above_hull_meV_per_atom": 39, "magnetic_order": "none"}, "notes_on_the_results": {"notes": ["The second strongest line, at 486 cm⁻¹, is 89% as strong as the strongest, so a small error could make them change places.", "The Born charges, as means over directions and each element's atoms, are 0.52 for Be, 0.77 for Si and −0.65 for Sb. A line's dipole needn't follow from the mean Born charges, since their principal values run from −1.19 to −0.24 for Sb."]}, "run_times": {"this_property": ["r²SCAN+rVV10 finite-difference Γ-point phonons with their ground state (8 atoms, 147 k-points): 47 s on 16 vCPUs (AMD EPYC).", "r²SCAN DFPT permittivity and Born charges with their ground state (8 atoms, 147 k-points, 8×8×8 k-mesh for the density and further k-points of its own for the field's response): 83 s on 16 vCPUs (AMD EPYC).", "Together these used 35 vCPU-minutes."]}}